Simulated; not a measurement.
{"step": "HCO* → CO* + H*", "face": "NiSi(010)", "about": "Part of a network of reactions for the thermal atomic layer deposition of NiSi on itself. The slab was cut from the crystal at rev-vdW-DF2's lattice (a = 5.156, b = 3.364, c = 5.600 Å), and is 6.7 Å thick, with its lowest 40% of atoms held and Ni and Si outermost. In rev-vdW-DF2 its surface energy is 16% above that of the lowest face that was tried, (111), at chemical potentials midway between those of the film's equilibria with its two neighbouring solids. In rev-vdW-DF2's tests of this slab with Cl, CO and an adatom, a finer k-mesh than the energies' moved an energy of adsorption by up to 0.01 eV (0.9%), a wider cell (where the site was the same) by 0.05 eV (3.9%), and more held layers by 0.03 eV (2.3%), where the percentages are of those energies' mean size. Large adsorbates in the wide cell also shift the top atoms sideways, by up to 0.5 Å, which those tests don't cover. ", "method": "Plane-wave PAW DFT in our DFT code. rev-vdW-DF2 made the structures and vibrations, from starts that learned potentials proposed, and r²SCAN+rVV10, optB88-vdW and RPBE are single points on those structures. optB88-vdW is close kin to rev-vdW-DF2, so their agreement shows little, and RPBE has no dispersion, so it binds large fragments too weakly. A star marks what is adsorbed. Each fragment is alone in its cell on a clean face, where a film that grows is crowded and rough. Energies are electronic, with no zero-point energy unless they say so. The slab is Ni40Si40, with its lowest 32 atoms held, in a cell of 1.16 nm² by 22.5 Å, with a dipole correction. Its k-mesh is 2×2 shifted for structures and 3×3 shifted for energies, which are extrapolated from a Gaussian smearing of 0.2 eV. Each energy had a search for lower electronic states. rev-vdW-DF2's also tested for a magnet, and the other methods have spin only where it found one. Wavenumbers are with the slab held still, so by the reduced mass the stretch of a bond to one of its atoms is too low, by up to about half where that atom is much the lighter. Reactants and products are each at their lowest found, and apart, from runs that aren't among those timed here. Atoms count as bonded within 1.22 times the sum of their covalent radii plus 0.1 Å, and hollows of different stacking aren't told apart.", "search": "The learned potential PET-MAD began 18 scans and 40 guesses with the bonds half made, and refined the lowest, which it also tried at 24 other places. Another learned potential climbed from 32 copies of the lowest tops. DFT tried 3 of the lowest paths, and a lower one may exist. Moves between sites and conformers are taken to be faster than the step. One calculator jumped between all these structures, which is the likely cause of any warning on its trajectory's energy.", "known_errors": ["Against 15 barriers of small molecules on Ru, Rh, Ir and NiAl, derived from measurements (three are those of functionals that match molecular beams, one of them RPBE), the mean absolute error was 0.41 eV (46% of the mean size) in rev-vdW-DF2, 0.50 (55%) in r²SCAN+rVV10, 0.35 (39%) in optB88-vdW and 0.16 (18%) in RPBE. On average rev-vdW-DF2 put the 7 from the gas 0.56 eV (77%) too low, the 5 splittings on the surface 0.29 eV (31%) too low and the 3 recombinations 0.28 eV (22%) too high. In rev-vdW-DF2, 29 differences between them of over 0.2 eV (0.87 on average) were 58% off, and 86% had the right sign. So rev-vdW-DF2 missed our pass mark (0.2 eV and 25%, with differences under 50% off and 85% right in sign). RPBE met it. Trends between faces are barely tested. No measured case had a halogen, a precursor or a large ligand, or was on Mo or a silicide.", "A random 162 steps were searched again on PET-MAD alone, about three times as hard and from another seed. In rev-vdW-DF2 its top was over 0.1 eV lower (about 14% of a typical barrier) in 24, and that much higher in 11. Only 10 of the lower ones were converged saddles that lead to the products, and those were at most 0.5 eV lower.", "As a test of the program alone, VASP made r²SCAN+rVV10 single points on the same structures for 1099 steps of smaller fragments without spin. Its barriers differed from our DFT code's by a mean 0.004 eV (0.6% of their mean size), and by at most 0.03."], "outcome": "The top is a saddle that was converged on DFT's forces, with a negative curvature along its mode. DFT relaxations from its two sides gave the structures before and after it. Those could stop at 0.05 eV/Å, so either may be a shelf and no true minimum.", "top_above_the_reactants_eV": {"rev-vdW-DF2": 1.17, "r²SCAN+rVV10": 1.23, "optB88-vdW": 1.24, "RPBE": 1.24, "range": "0.07 eV, 6% of their mean size (0.07 eV without RPBE)"}, "reaction_energy_eV": {"rev-vdW-DF2": 0.34, "r²SCAN+rVV10": 0.42, "optB88-vdW": 0.32, "RPBE": 0.1, "range": "0.32 eV, 108% of their mean size (0.10 eV without RPBE)", "signs": "agree"}, "rates": {"about": "By transition-state theory, at kT/h over the highest in free energy of the top and the two sides, with no tunnelling, diffusion or count of equivalent paths. Where two fragments meet, a constant is per site, and is to be multiplied by both coverages. The adsorbate's atoms vibrate harmonically on a rigid slab, with imaginary modes and those under 50 cm⁻¹ raised to that, which understates the entropy of what is loosely bound.", "°C": [200, 300, 400], "forward": {"rev-vdW-DF2_zero_point_change_to_the_top_eV": -0.15, "rev-vdW-DF2_prefactor_over_the_top_at_300_°C_per_s": "1.2e+13", "log10_rate_constant_per_s": {"rev-vdW-DF2": [2.1, 4.1, 5.5], "r²SCAN+rVV10": [1.5, 3.6, 5.1], "optB88-vdW": [1.4, 3.5, 5.0], "RPBE": [1.4, 3.5, 5.0], "range": [0.7, 0.6, 0.5], "range_without_RPBE": [0.7, 0.6, 0.5]}}, "backward": {"rev-vdW-DF2_zero_point_change_to_the_top_eV": -0.06, "rev-vdW-DF2_prefactor_over_the_top_at_300_°C_per_s": "5.0e+11", "log10_rate_constant_per_s": {"rev-vdW-DF2": [3.4, 4.9, 5.9], "r²SCAN+rVV10": [3.7, 5.1, 6.1], "optB88-vdW": [2.5, 4.1, 5.2], "RPBE": [0.2, 2.2, 3.6], "range": [3.5, 2.9, 2.5], "range_without_RPBE": [1.2, 1.0, 0.9]}}}, "in_rev-vdW-DF2": {"apart": {"HCO*": "C to 1 Ni and 1 Si; O to 1 Si", "CO*": "C to 1 Ni", "H*": "H to 1 Si"}, "along_the_path": {"before": {"eV_against_the_top_on_the_structures_mesh": -1.18, "parting_C1–H2_Å": 1.1, "bonded": "C to 1 Ni and 1 Si; O to 1 Si"}, "top": {"eV_against_the_top_on_the_structures_mesh": 0.0, "parting_C1–H2_Å": 2.0, "bonded": "C to 2 Ni and 2 Si; H to 1 Ni; O to 1 Si"}, "after": {"eV_against_the_top_on_the_structures_mesh": -0.31, "parting_C1–H2_Å": 2.54, "bonded": "C to 2 Ni and 2 Si; H to 2 Ni; O to 1 Si"}}, "at_the_top": {"bonds_to_the_slab_Å": {"C1–Si(s)": [1.87, 2.35], "C1–Ni(s)": [1.88, 2.14], "H2–Ni(s)": [1.49], "O3–Si(s)": [1.73]}, "own_bonds_Å": {"C1–O3": 1.35}, "bader_charge_e": -1.7, "bader_charges_e": {"C1": -0.31, "H2": -0.09, "O3": -1.3}, "work_function_eV": {"clean": 5.01, "with_it": 5.07}, "d_band_centre_of_the_bonded_atoms_when_clean_eV": -2.02, "largest_move_of_a_slab_atom_Å": 0.62, "wavenumbers_cm-1": "252i 229 304 346 415 579 593 1091 1873", "structure_Å": "C1 0.00 0.00 0.58; H2 1.74 0.32 1.50; O3 -0.86 0.73 1.32; Ni(s) -0.33 0.30 -1.52; Si(s) 0.14 -1.84 0.26; Si(s) -1.83 1.36 0.04; Ni(s) 1.76 0.37 0.01"}}, "run_times": ["a search for a fragment's poses with the learned potential PET-MAD (83 atoms): 200 s on 16 vCPUs (AMD EPYC).", "a search for a step's saddles with the learned potential PET-MAD (83 atoms): 1,322 s on 16 vCPUs (Intel Xeon).", "rev-vdW-DF2 search for a saddle and its ends in our DFT code, with the learned potential PET-MAD choosing the steps (83 atoms): 1,811 s on 16 vCPUs (Intel Xeon).", "rev-vdW-DF2 relaxation of a slab in our DFT code (80 atoms): 40 s on 16 vCPUs (Intel Xeon).", "rev-vdW-DF2 single point on a slab in our DFT code, with a search for lower electronic states, 3 runs (80 to 83 atoms): 25 to 451 s each on 16 vCPUs (AMD EPYC, Intel Xeon).", "r²SCAN+rVV10 single point on a slab in our DFT code, with a search for lower electronic states, 2 runs (80 to 83 atoms): 243 to 246 s each on 16 vCPUs (Intel Xeon).", "optB88-vdW single point on a slab in our DFT code, with a search for lower electronic states, 2 runs (80 to 83 atoms): 48 to 170 s each on 16 vCPUs (Intel Xeon).", "RPBE single point on a slab in our DFT code, with a search for lower electronic states, 2 runs (80 to 83 atoms): 28 to 54 s each on 16 vCPUs (AMD EPYC).", "searches for saddles and their ends with a learned potential, and not DFT (83 atoms): 28 s on one shared H100.", "rev-vdW-DF2 force constants of an adsorbate by finite differences in our DFT code (83 atoms): 308 s on 16 vCPUs (Intel Xeon)."]}